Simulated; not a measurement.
{"formula": "Ca2Zn2Ga", "space_group": "Immm", "property": "relaxed structure and formation energy", "method": {"name": "r²SCAN", "program": "dft", "known_error": "On alloys and other crystals with few anions or none in our tests, it missed measured formation enthalpies by 0.05 eV per atom and volumes by 1.5% on average. Its competing phases and elements may have used any of our builds. Put on one zero, their energies agreed within 0.13 meV per atom in nine of ten, but about one magnetic run in fifty ended in another state."}, "notes": ["A learned potential took the relaxation's first steps, and DFT finished it. No distortion of lower symmetry was looked for, except any that an order of spins or orbitals brings, so the crystal may be unstable against one.", "The hull is built from a list of measured and predicted phases of these elements, in the same method. Most of those were relaxed by a learned potential and then loosely by DFT, which in a few left the potential's cell as it was.", "The states at the Fermi level are averaged over about 0.1 eV.", "The formation energy is relative to fcc Ca, hcp Zn and α-Ga."], "values": {"formation_energy_eV_per_atom": -0.384, "energy_above_hull_meV_per_atom": 24, "cohesive_energy_eV_per_atom": 2.37, "band_gap_eV": 0.0, "states_at_fermi_level_per_eV_per_atom": 0.38, "unenhanced_sommerfeld_coefficient_mJ_per_K2_per_mol_of_atoms": 0.9, "density_g_per_cm3": 4.19, "volume_Å3_per_atom": 22.27, "magnetic_order": "none", "dimensions_of_bonding": 3, "is_polar": false, "nearest_neighbours_Å": {"Zn–Zn": 2.57, "Zn–Ga": 2.6, "Ca–Zn": 3.14}, "neighbours": {"Ca": "6 Zn (4 at 3.14 and 2 at 3.20 Å), 4 Ga (2 at 3.26 and 2 at 3.62 Å) and 5 Ca (4 at 3.62 and 1 at 3.70 Å)", "Zn": "2 Zn at 2.57 and 2.80 Å, 2 Ga at 2.60 Å and 6 Ca (4 at 3.14 and 2 at 3.20 Å)", "Ga": "4 Zn at 2.60 Å and 8 Ca (4 at 3.26 and 4 at 3.62 Å) [icosahedron]"}, "lowest_mixture_of_other_formulas": [{"formula": "CaZn2", "space_group": "Imma", "share_of_atoms": 0.4, "formation_energy_eV_per_atom": -0.318, "structure_is_from": "the Materials Project"}, {"formula": "Ca8Ga7", "space_group": "P2_13", "share_of_atoms": 0.333, "formation_energy_eV_per_atom": -0.519, "structure_is_by_analogy": true}, {"formula": "Ca2Zn3Ga", "space_group": "Cm", "share_of_atoms": 0.267, "formation_energy_eV_per_atom": -0.406, "structure_is_from": "the Materials Project"}], "energy_above_that_mixture_meV_per_atom": 24}, "structure": {"cell": {"a": 4.393, "b": 5.365, "c": 9.448}, "sites": [["Ca", "4i", 0, 0, 0.3043], ["Zn", "4g", 0, 0.2608, 0], ["Ga", "2b", 0, 0.5, 0.5]], "relaxed_in": "r²SCAN", "before_relaxation": {"source": "a calculated one from the Alexandria database", "space_group": "Immm", "cell": {"a": 4.479, "b": 5.414, "c": 9.44}, "sites": [["Ca", "4i", 0, 0, 0.3058], ["Zn", "4g", 0, 0.2615, 0], ["Ga", "2b", 0, 0.5, 0.5]]}}, "notes_on_the_results": {"notes": ["Another structure of this formula, one from Alexandria in space group C2/m, lies 1 meV per atom below the crystal, which counts as a tie, and its volume is about 3% larger.", "No lower state came from starting with parallel or opposed spins. The first, coarse run had moments, which died in the relaxation."]}, "run_times": {"relaxation_and_ground_state": ["The learned potential PET-MAD, first guess at the structure, which DFT may not use (5 atoms): 17 s on 4 vCPUs (AMD EPYC).", "r²SCAN single point, 10 runs: from 8 s (5 atoms, 300 k-points, light settings) to 26 s (10 atoms, 150 k-points, spin-polarised, light settings) on 4 vCPUs (Intel Xeon), summing to 2.5 min.", "r²SCAN single point, 2 runs (10 atoms, 192 k-points, spin-polarised, light settings): 12 to 20 s each on 16 vCPUs (Intel Xeon).", "r²SCAN relaxation, 3 runs (5 atoms): from 11 s (784 k-points, 4 steps) to 16 s (320 k-points, spin-polarised, 7 steps) on 16 vCPUs (Intel Xeon), summing to 40 s.", "r²SCAN single point with band energies (5 atoms, 432 k-points, bands at 326 k-points): 31 s on 4 vCPUs (Intel Xeon).", "Together these used 32 vCPU-minutes."]}}